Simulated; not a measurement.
{"formula": "MgAg2Zn", "space_group": "Fm-3m", "property": "electron–phonon coupling and superconductivity", "method": {"name": "Harmonic phonons and their coupling to the electrons by linear response in r²SCAN, without spin–orbit coupling, and then the isotropic Eliashberg equations, with an assumed μ* of 0.13, the conventional value (arXiv:cond-mat/9604124), which we take at the phonons' root mean square energy", "program": "dft", "known_error": "In our tests on 39 superconductors it gave 0.3 to 5.5 times the measured transition temperature, and typically 1.3 times, on 20 its λ was typically 1.5 times the value inferred from experiment, and a few metals that hardly superconduct, or don't, got transitions of up to 12 K."}, "notes": ["The mesh of phonons stands for a supercell 14 Å wide. The electrons' smearing of 0.4 eV, with which the phonons were calculated, can hide a weak charge-density wave. For the sums over the Fermi surface, the phonons and their coupling were interpolated onto a much denser mesh.", "A transition temperature of zero means that none was found down to 0.1 K."], "caution": "Some of these results are doubtful; see the notes after them.", "structure": {"cell": {"a": 6.421}, "sites": [["Mg", "4a", 0, 0, 0], ["Ag", "8c", 0.25, 0.25, 0.25], ["Zn", "4b", 0.5, 0.5, 0.5]], "relaxed_in": "r²SCAN", "starting_structure": "a measured one from the Crystallography Open Database"}, "values": {"electron_phonon_coupling_lambda": 0.32, "lambda_by_the_element_that_moves": {"Mg": 0.05, "Ag": 0.19, "Zn": 0.08}, "three_lowest_branches_share_of_lambda_percent": 44, "most_strongly_coupled_share_of_the_zone_that_gives_half_of_lambda_percent": 45, "superconducting_temperature_K": 0.0, "superconducting_temperature_at_other_mu_star_K": {"0.10": 0, "0.16": 0}, "superconducting_temperature_anisotropic_K": 0.0, "sommerfeld_coefficient_with_phonon_enhancement_mJ_per_K2_per_mol_of_formula_units": 3.1, "states_of_both_spins_at_fermi_level_per_eV_per_atom": 0.25, "plasma_energy_eV": 8.9, "root_mean_square_fermi_speed_1e6_m_per_s": 1.42, "coupling_weighted_logarithmic_mean_phonon_energy_meV": 11, "coupling_weighted_root_mean_square_phonon_energy_meV": 15, "lambda_times_mean_square_phonon_energy_meV2": 69, "phonon_energy_below_which_half_of_lambda_lies_meV": 10, "highest_phonon_energy_meV": 31}, "ground_state": {"method": "r²SCAN", "program": "dft", "energy_above_hull_meV_per_atom": 4, "magnetic_order": "none"}, "notes_on_the_results": {"notes": ["With an eighth of the points on the mesh for the Fermi surface, λ comes out within 1%. The full mesh's density of states is within 3% of the converged one. The phonons' own mesh wasn't refined. The phonons were calculated directly at none of the wavevectors that would double the primitive cell, so an instability there could be missed."]}, "run_times": {"this_property": ["r²SCAN single point (4 atoms, 5×5×5 k-mesh): 4 s on 4 vCPUs (AMD EPYC).", "r²SCAN relaxation, 2 runs (4 atoms, 2 steps): 6 s (8×8×8 k-mesh) and 9 s (15×15×15 k-mesh) on 4 vCPUs (AMD EPYC).", "r²SCAN DFPT electron–phonon coupling with its ground state, Boltzmann resistivity and Eliashberg equations (4 atoms, 9×9×9 k-mesh, 3×3×3 q-mesh, 22×22×22 fine k- and q-mesh): 7.7 min on 16 vCPUs (AMD EPYC).", "Together these used 2.1 vCPU-hours."]}}